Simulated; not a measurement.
{"formula": "Nb2Mo8Ga", "space_group": "C2/m", "property": "Bader charges", "method": {"name": "r²SCAN, with Bader's analysis of the density", "program": "our DFT code", "known_error": "In our tests on over 100 crystals, our DFT code's and VASP's mean charges of an element differed by 0.01 e in the median, and by about 0.3 e at most, in perchlorates, where our DFT code's match a calculation with all the electrons."}, "notes": ["Sites are numbered by element in the order of the structure's list, and are given only where an element's atoms differ by 0.05 e or more.", "A Bader charge is not an oxidation state: in a salt it's usually smaller, and in an alloy it also counts how the atoms share the space.", "Our own script averages the atoms' charges, and gives any maximum of the density on a bond between two like atoms of a non-metal or metalloid to those atoms.", "Electrons between the atoms, as in an electride, count as an atom's unless the density has a maximum there."], "structure": {"cell": {"a": 16.092, "b": 3.19, "c": 7.075, "beta": 105.15}, "sites": [["Nb", "4i", 0.2746, 0, 0.358], ["Mo", "4i", 0.0884, 0, 0.4434], ["Mo", "4i", 0.1761, 0, 0.9103], ["Mo", "4i", 0.3618, 0, 0.82], ["Mo", "4i", 0.4554, 0, 0.2786], ["Ga", "2a", 0, 0, 0]], "relaxed_in": "r²SCAN", "starting_structure": "a calculated one from the Alexandria database"}, "values": {"mean_charges_e": {"Nb": 0.57, "Mo": -0.11, "Ga": -0.26}, "charges_of_unlike_sites_e": {"Mo1": -0.14, "Mo2": -0.12, "Mo3": -0.17, "Mo4": -0.01}, "mean_basin_volumes_Å3": {"Nb": 14.8, "Mo": 16.4, "Ga": 14.7}}, "ground_state": {"method": "r²SCAN", "program": "our DFT code", "energy_above_hull_meV_per_atom": 96, "magnetic_order": "none"}, "run_times": {"this_property": ["Our DFT code, r²SCAN single point with Bader charges (11 atoms, 560 k-points): 15 s on 16 vCPUs (AMD EPYC)."]}}